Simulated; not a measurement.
{"formula": "Zn2SnSiN4", "space_group": "Pmn2_1", "property": "point defect", "of": {"defect": "Al on Si's site"}, "method": {"name": "r²SCAN supercell at one k-point, searched from several starting structures in PBEsol, corrected for its size, and set against HSE06's band edges", "program": "VASP 6.6.1, with our DFT code for the band edges and the permittivity, and pydefect 0.10.1 for the correction", "known_error": "Twenty-four acceptors' levels were 0.26 eV from measured ones on average, and mostly too deep; formation energies were 0.5 eV off for Schottky and Frenkel pairs, nearly all in halides, and a like calculation of neutral oxygen vacancies was 0.8 eV off."}, "notes": ["Charges from +1 to −1 were calculated, in a supercell of 64 atoms whose images lie 10.0 Å apart. There, at one mean-value k-point, away from Γ, VASP relaxed seven defect structures with PBEsol, and then, with r²SCAN, the best at each charge that the defect held. A relaxation stops, often at its first step in the second functional, once it is predicted to gain under 4 meV more in the first or 8 meV in the second, and that gain is counted. One that runs out of steps may have up to 50 meV left. The size correction (after Kumagai and Oba) uses a static permittivity of 9.6 to 11.1 by axis.", "The remaining notes are on the crystal's structure and ground state.", "The gap in r²SCAN is typically 20 to 30% too narrow, by our tests."], "caution": "Some of these results are doubtful; see the notes after them.", "structure": {"cell": {"a": 6.348, "b": 5.623, "c": 5.256}, "sites": [["Zn", "4b", 0.2486, 0.1654, 0], ["Sn", "2a", 0, 0.347, 0.5001], ["Si", "2a", 0, 0.6733, 0.0013], ["N", "2a", 0, 0.3771, 0.8934], ["N", "2a", 0, 0.6765, 0.3331], ["N", "4b", 0.2246, 0.8224, 0.8881]], "relaxed_in": "r²SCAN", "starting_structure": "a calculated one from the Alexandria database"}, "values": {"host_band_gap_eV": 2.55, "stable_charges": [0, -1], "further_charges_may_be_stable": true, "transition_levels": [{"charges": "0/-1", "above_valence_band_eV": null, "below_conduction_band_eV": null}], "formation_energy_with_fermi_level_at_valence_band_top_eV": {"0": null, "-1": 2.07}, "formation_energy_with_fermi_level_in_mid_gap_eV": 0.79, "growth_for_these_energies": {"chemical_potentials_from_elements_at_0_K_eV": {"Al": -3.08, "Si": -3.51}, "in_equilibrium_with": ["the phases into which the crystal would decompose, in its place", "elemental Sn", "elemental Zn", "solid ZnSiN₂ from the Materials Project", "solid ZnSnN₂ from the Materials Project", "solid AlN from the Materials Project"]}}, "ground_state": {"method": "r²SCAN", "program": "our DFT code", "energy_above_hull_meV_per_atom": 21, "magnetic_order": "none"}, "notes_on_the_results": {"notes": ["Aligned by the mean electrostatic potential, HSE06's valence-band top lies 0.69 eV below r²SCAN's, and its conduction-band bottom 0.24 eV above r²SCAN's, whose gap is 1.63 eV with the supercell's settings. These values leave out spin–orbit coupling, which hardly changes the ground state's gap. Unless it is said below, a deep level stays put while those edges move, so its depth changes by that edge's shift.", "The level (0/−1) isn't settled: at a charge of 0, the search for a trapped hole found only one that has at most a quarter of its orbital on any one atom, and whose depth this method can't give. Such a carrier can still be a small polaron that one atom shares with its neighbours. By r²SCAN or r²SCAN+rVV10, with the self-interaction taken out, most that we examined had over two thirds of their orbital on seven atoms. It isn't known whether the defect can turn positive.", "At a charge of −1, it has 4 N at 1.86 Å, where Si had 4 N at 1.75 Å.", "By these energies the crystal can't form from N₂ at 1000 K and 1 bar (−1.03 eV for N), so, of the growths that its competing phases allow, the one that needs the least of that gas is taken, whether or not it is the best. These energies put the crystal 21 meV per atom above its competing phases of other formulas, which is within the functional's error, so it is taken as level with them, which narrows the chemical potentials' range or fixes them.", "These further numbers aren't settled. A state at a charge of 0 isn't counted, since a carrier might trap itself more deeply. If it is counted, then by r²SCAN's own states, at 0 and −1, (0/−1) lies 0.16 eV above the valence-band top. A carrier in a wide orbital is counted from its band edge there, and moves with it from r²SCAN to HSE06. The energy of a hole in a wide orbital depends on the cell. At its one k-point, the perfect crystal's highest filled level lies 0.09 eV below the valence-band top. At a charge of 0 the search for a trapped hole found one that is bound by 0.49 eV, but only 24% of it lies on its leading atom. The distortion that traps the hole costs 0.31 eV, so that its light would peak at 1.76 eV.", "These numbers aren't settled, and are only for information. With the Fermi level at the valence-band top, the formation energy came out at 1.95 eV or less at a charge of 0. A bound isn't a run's energy, but that of the next charge with a weakly bound carrier added.", "With the Fermi level less than 0.49 eV below the conduction-band bottom its energy is below zero, so it would form until it had pushed the Fermi level back.", "Only the nearest neighbours are listed, so longer bonds may be left out. HSE06 often makes so wide a gap too narrow, by a few tenths of an eV or, in the widest, by over 2 eV, so levels may lie further from one edge or both than is given, and one just inside the true gap may be missed. The edges' error also passes into the formation energies of charged states, and of those with a shallow or localised carrier."]}, "run_times": {"this_property": ["Our DFT code, r²SCAN single point (16 atoms, 48 k-points): 18 s on 4 vCPUs (Intel Xeon Platinum 8124M).", "Our DFT code, HSE06 single point (16 atoms, 54 k-points): 41 s on 16 vCPUs (AMD EPYC).", "Our DFT code, r²SCAN single point with band energies (16 atoms, 108 k-points, bands at 4 k-points): 18 s on 4 vCPUs (AMD EPYC).", "Our DFT code, r²SCAN DFPT Γ-point phonons, permittivity and Born charges with their ground state (16 atoms, 96 k-points, further k-points of its own for the field's response): 69 s on 16 vCPUs (AMD EPYC).", "pydefect, finite-size charge corrections, 9 runs: 2 to 3 s each on 4 vCPUs (AMD EPYC), summing to 19 s.", "Its runs, timed or not, include those on the perfect crystal, and any on an element, but not those behind its hull of competing phases."]}}